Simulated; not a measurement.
{"formula": "Sr2SnSe3", "space_group": "Immm", "property": "band gap", "method": {"name": "HSE06, without phonons or spin–orbit coupling, but for the values that name the coupling", "program": "dft", "known_error": "In our tests on 150 semiconductors to which it gave 1 to 4 eV, HSE06 missed the measured gap by 0.3 eV on average, and was up to about 1 eV too narrow in ionic ones."}, "notes": ["HSE06's band edges were sought on its k-mesh, at points where the ground state's bands lie at or near their edges, and where its own levels pointed to a narrower gap. So a place that symmetry doesn't fix is usually taken from those bands, and is only rough.", "The change that spin–orbit coupling makes to the gap is from HSE06 made self-consistent with it.", "Coordinates of k are in the reciprocal axes of the conventional cell."], "values": {"band_gap_eV": 1.82, "gap_type": "indirect", "valence_top_at": "near k = (0.11, 0.5, 0.5)", "conduction_bottom_at": "zone-boundary point k = (0.5, 0.5, 0)", "least_direct_gap_eV": 1.94, "least_direct_gap_at": "zone-boundary point k = (0.5, 0.5, 0)", "band_gap_with_spin_orbit_eV": 1.78, "least_direct_gap_with_spin_orbit_eV": 1.9}, "structure": {"cell": {"a": 4.367, "b": 6.161, "c": 13.13}, "sites": [["Sr", "4i", 0, 0, 0.3341], ["Sn", "2a", 0, 0, 0], ["Se", "2d", 0.5, 0, 0.5], ["Se", "4j", 0.5, 0, 0.1638]], "relaxed_in": "r²SCAN+rVV10", "starting_structure": "a calculated one from the Alexandria database"}, "ground_state": {"method": "r²SCAN+rVV10", "program": "dft", "energy_above_hull_meV_per_atom": 38, "band_gap_eV": 1.52, "band_gap_with_spin_orbit_eV": 1.48, "magnetic_order": "none"}, "run_times": {"this_property": ["HSE06 single point with band energies, 2 runs (6 atoms): 13 s (32 k-points, bands at 2 k-points) and 18 s (48 k-points, bands at 6 k-points) on 16 vCPUs (AMD EPYC).", "HSE06+SOC single point with band energies (6 atoms, 32 k-points, bands at 2 k-points): 75 s on 16 vCPUs (AMD EPYC).", "Together these used 28 vCPU-minutes."]}}